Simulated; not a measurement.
{"formula": "C2H6N4O", "space_group": "P2_1/c", "property": "band gap under pressure", "method": {"name": "r²SCAN+rVV10, from cells of slightly less and more volume with the shape and atoms relaxed, at 0 K", "program": "dft", "known_error": "In our tests of r²SCAN on nine mostly stiff crystals without moments, the gap's dE/d ln V was on average 1.0 eV from the measured one and its dE/dP 7 meV per GPa, though a soft crystal's error per GPa can be many times that."}, "notes": ["Its molecules, chains or layers are only weakly bound to one another, so the modulus, and any slope per GPa, is rough.", "The remaining notes are on the crystal's structure and ground state.", "In a crystal of molecules, the gap in r²SCAN+rVV10 was typically 35 to 45% narrower than by G₀W₀ in our tests."], "caution": "Some of these results are doubtful; see the notes after them.", "structure": {"cell": {"a": 3.712, "b": 10.996, "c": 11.01, "beta": 91.75}, "sites": [["C", "4e", 0.0825, 0.1678, 0.2558], ["C", "4e", 0.1793, 0.7442, 0.9121], ["H", "4e", 0.1731, 0.1146, 0.8023], ["H", "4e", 0.2308, -0.0076, 0.897], ["H", "4e", 0.2721, 0.5613, 0.9118], ["H", "4e", 0.3958, 0.6372, 0.0462], ["H", "4e", 0.5133, 0.1128, 0.9102], ["H", "4e", 0.4819, 0.518, 0.7117], ["O", "4e", 0.1764, 0.6586, 0.4728], ["N", "4e", 0.0567, 0.7364, 0.7932], ["N", "4e", 0.2159, 0.0854, 0.3086], ["N", "4e", 0.3087, 0.6402, 0.9585], ["N", "4e", 0.3569, 0.0608, 0.8502]], "relaxed_in": "r²SCAN+rVV10", "starting_structure": "a measured one from the Crystallography Open Database"}, "values": {"gap_slope_with_pressure_meV_per_GPa": -32.5, "gap_slope_with_log_volume_eV": 0.49, "least_direct_gap_slope_with_log_volume_eV": 0.49, "hydrostatic_bulk_modulus_GPa": 15.0}, "ground_state": {"method": "r²SCAN+rVV10", "program": "dft", "energy_above_hull_meV_per_atom": 65, "band_gap_eV": 5.07, "magnetic_order": "none"}, "notes_on_the_results": {"notes": ["With 2% less and more volume (steps of 0.02 in ln V), and the shape and atoms relaxed, the pressure changes by +0.33 and −0.27 GPa, which is a bulk modulus of 15.0 GPa. Each 1% of volume changes a by 0.83%, b by 0.18% and c by 0.00%, and the angles too.", "The r²SCAN+rVV10 gap changes by −9 meV when squeezed and by +10 meV when stretched, so dE/d ln V is 0.49 eV and dE/dP is −32.5 meV per GPa.", "The gap stays direct, so the least direct gap has nearly the same slope.", "A slope of under 1 eV in the volume is within the method's error, so even its sign is unsure.", "The remaining notes are on the crystal's structure and ground state.", "Its volume ends 6% smaller than in the measured structure from which it began. The calculation leaves out thermal and zero-point expansion."]}, "run_times": {"this_property": ["r²SCAN+rVV10 relaxation in a fixed cell, 7 runs (52 atoms, 90 k-points): from 21 s (2 steps) to 67 s (7 steps) on 16 vCPUs (Intel Xeon), summing to 5.1 min.", "r²SCAN+rVV10 single point with band energies, 3 runs (52 atoms, 24 k-points, bands at 27 k-points): 9 to 13 s each on 16 vCPUs (Intel Xeon), summing to 34 s.", "Together these used 91 vCPU-minutes."]}}